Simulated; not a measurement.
{"property": "binding energies and charge levels of a defect pair", "host": "germanium", "formula": "Ge", "space_group": "Fd-3m", "defect": "Al on a site of Ge next to an interstitial H", "symbol": "Al_Ge–H_i", "method": "The defects' values and the gaps are calculated by DFT, and not measured. The main ones are the hybrid HSE06's, with r²SCAN's beside them where those were obtained. The program is the DFT code, a plane-wave PAW code, at 420 eV, with one mean-value k-point in each supercell. In every functional the cell is held at r²SCAN's lattice, and the host's sites and the distances between them are r²SCAN's. At each charge r²SCAN relaxed many starts in the small cell (sites, bonds made or broken, spins and random moves), and the best of those in the main cell. HSE06 then relaxed the best few at the charges that might be stable, with further starts where a carrier might settle on one atom. In the main cell the lowest states' energies add r²SCAN's change from that k-point to a 2×2×2 mesh. Charged cells have Kumagai and Oba's correction (Phys. Rev. B 89, 195205), by our own code, with the static permittivity. Band edges are the perfect crystal's in the same functional, a hybrid's from a coarse mesh plus r²SCAN's change to a fine one, and they aren't shifted to the measured gap. As a check of the size, r²SCAN's lowest structures were relaxed again in the large cell. There is no spin–orbit coupling, dispersion term or vibrational energy. Each run's spin is collinear and fixed. Open shells with no net spin were tried only on dangling bonds in a covalent crystal, or where some moments had turned over by themselves. Holes on separate anions were mostly tried only with parallel spins, so their net spin is undecided.", "known_error": "Against 60 measured levels of pairs, most of them in Si and none a deep one in an oxide, this method's HSE06 missed by 0.09 eV on average and by at most 0.42, so close levels or spins may be in the wrong order, and 14 of the 60 came out metastable or at or beyond a band's edge. Against 18 measured binding energies HSE06 missed by 0.21 eV on average and by at most 0.74, nearly always binding too strongly. Other functionals' values weren't checked against measurements. Levels in wide-gap oxides and nitrides are probably less sure, since they move with the share of exact exchange. The large cell moved about 95% of r²SCAN's levels and bindings by 0.09 eV or less, though it tends to move a layered host's further. Searching 61 defects again, with three times the random moves, found a lower state in HSE06 for 5 of them, by 0.2 to 0.5 eV, and at 7 of 183 stable charges.", "definitions": "The two parts are nearest neighbours of their kinds of site, and an interstitial lies beside its partner or on an atom beside it. A binding energy is the separate parts' energy less the pair's, so it's positive where they attract. At a fixed charge the parts share it in the cheapest way that their counted states allow, which may leave a hole (h⁺) or an electron (e⁻) to the crystal. At a given Fermi level each has its own stable charge, and electrons come and go at that level. A neutral defect is the lowest of its neutral state and its charged ones with their carriers given to the crystal, at the band's edge or self-trapped. Each charge has the lowest sites, shape and spin that were found for it, so a level may join states on unlike sites. Levels are thermodynamic. Stable charges, structures and unlabelled values are HSE06's. A level at or just beyond an edge is of a localised state, and may lie inside the real gap, above all where HSE06's is too narrow. Another functional's values are for the same charges, from its own valence band, and may lie outside its own gap. They're left out where no such state was obtained in it, or its lowest isn't counted. A state isn't counted if a carrier has over 30% of its weight spread on the far half of the atoms, so shallow, hydrogen-like levels are missing, and such a donor or acceptor shows as charged across the gap. Nor is one in which the host breaks down at an extreme charge, by joining its anions with more holes than the parts bring or by further atoms leaving their sites, though most that have a milder charge's shape do count, as do most pairs with v_O at +2. Such states weren't searched in full. A state's energy is its cell's less the perfect cell's, with its electrons exchanged at the valence band's top and no reservoir for its atoms. Its nearest atoms are in Å from its middle. An atom's moment is the spin in its share of the cell, which can be a neighbour's dangling bond's. A small v is a vacancy.", "notes_with_values_in_HSE06_unless_they_name_another_method": [], "band_gap_eV": {"HSE06": 0.75, "r2SCAN": 0.35}, "binding_energies": {"at_fixed_charge": [{"reaction": "Al_Ge(-1) + H_i(+1) → Al_Ge–H_i(0)", "binding_eV": {"HSE06": 0.68, "r2SCAN": 0.65, "r2SCAN_in_the_large_cell": 0.65}}], "by_fermi_level_in_HSE06": [{"fermi_level": "the valence band's top", "reaction": "Al_Ge(-1) + H_i(+1) → Al_Ge–H_i(0)", "binding_eV": {"HSE06": 0.68}}, {"fermi_level": "mid-gap", "reaction": "Al_Ge(-1) + H_i(+1) → Al_Ge–H_i(0)", "binding_eV": {"HSE06": 0.68}}, {"fermi_level": "the conduction band's bottom", "reaction": "Al_Ge(-1) + H_i(-1) → Al_Ge–H_i(0) + 2 e⁻", "binding_eV": {"HSE06": 0.08}}], "between_neutral_defects_in_HSE06": {"binding_eV": {"HSE06": 1.35}, "with_their_carriers_in_the_crystal": ["Al_Ge(-1)"]}}, "stable_charges_in_HSE06": [0], "charge_transition_levels": [], "parts_alone": {"Al_Ge": {"stable_charges_in_HSE06": [-1], "charge_transition_levels": []}, "H_i": {"stable_charges_in_HSE06": [1, -1], "charge_transition_levels": [{"transition": "(+1/-1)", "above_valence_band_eV": {"HSE06": 0.45, "r2SCAN": 0.28, "r2SCAN_in_the_large_cell": 0.29}, "below_conduction_band_in_HSE06_eV": 0.3}], "levels_of_metastable_charges_between": [{"transition": "(+1/0)", "above_valence_band_eV": {"HSE06": 0.67}, "below_conduction_band_in_HSE06_eV": 0.08}, {"transition": "(0/-1)", "above_valence_band_eV": {"HSE06": 0.23}, "below_conduction_band_in_HSE06_eV": 0.52}]}}, "states": [{"method": "HSE06, with r²SCAN's change to the finer mesh in its energy", "charge": 0, "stable_for_fermi_levels_eV": [0.0, 0.75], "net_spin_μB": 0, "structure": "One Al lies 0.38 Å from a 4-fold site of Ge, with 1 H at 1.71 Å and 3 Ge at 2.42 to 2.44 Å. One H lies between the sites, with 1 Ge at 1.58 Å and 1 Al at 1.71 Å. Those two atoms are 1.71 Å apart.", "energy_eV": {"HSE06": 3742.994}, "of_which_Kumagai_Oba_correction_eV": 0, "nearest_atoms": ["Al -0.41 -0.42 -0.62", "H 0.41 0.42 0.62", "Ge 1.44 1.43 1.27", "Ge 1.27 -1.67 -1.85", "Ge -1.66 1.26 -1.84", "Ge -1.67 -1.68 1.05", "Ge -0.21 2.71 2.53", "Ge 2.72 -0.22 2.53", "Ge 2.68 2.67 -0.43"], "next_state_found": {"method": "HSE06", "higher_by_eV": {"HSE06": 0.41}, "net_spin_μB": 0, "structure": "One H lies between the sites, with 2 Ge at 1.64 to 1.68 Å. One Al lies on a 4-fold site of Ge, with 4 Ge at 2.44 to 2.46 Å. Those two atoms are 3.44 Å apart. Of the host's other atoms, these have drawn apart: Ge–Ge from 2.46 to 3.26 Å."}}, {"method": "HSE06, with r²SCAN's change to the finer mesh in its energy", "charge": -2, "stable_for_fermi_levels_eV": null, "net_spin_μB": 0, "structure": "One Al lies 0.48 Å from a 4-fold site of Ge, with 1 H at 1.74 Å and 4 Ge at 2.43 to 2.65 Å. One H lies between the sites, with 1 Al at 1.74 Å and 9 Ge at 2.53 to 2.94 Å. Those two atoms are 1.74 Å apart.", "energy_eV": {"HSE06": 3744.713}, "of_which_Kumagai_Oba_correction_eV": 0.305}], "search": {"charges_tried": [-4, -3, -2, -1, 0, 1, 2], "r2SCAN_relaxations_in_the_small_cell": 314, "r2SCAN_relaxations_in_the_main_cell": 20, "HSE06_relaxations": 4}, "host_crystal": {"lattice": "relaxed in r²SCAN", "primitive_cell_Å": ["0.0000 2.8377 -2.8377", "-2.8373 -2.8377 0.0000", "0.0000 2.8377 2.8377"], "atoms_Å": ["Ge -2.1280 0.7094 -2.1283", "Ge -0.7093 2.1283 2.1283"], "static_permittivity_in_r2SCAN_xx_yy_zz": [17.6, 17.6, 17.6], "supercells": {"small": {"atoms": 64, "nearest_image_Å": 11.3}, "main": {"atoms": 216, "nearest_image_Å": 17.0, "matrix": [[3, 6, 3], [3, 0, 3], [3, 0, -3]], "k_point": [0.23, -0.23, -0.25]}, "large": {"atoms": 440, "nearest_image_Å": 23.7}}}, "run_times": ["search of many r²SCAN relaxations, four at a time, in the small cell, 11 runs (64 to 65 atoms): 490 to 2,443 s each on 16 vCPUs (AMD EPYC).", "r²SCAN relaxation, in the main cell: 79 s on 32 vCPUs (AMD EPYC).", "r²SCAN relaxation, in the main cell, 20 runs: 6 to 41 s each on one H100.", "HSE06 band edges, in the primitive cell (2 atoms): 10 s on 32 vCPUs (AMD EPYC).", "r²SCAN band edges, in the primitive cell, 2 runs (2 atoms): 6 to 20 s each on 32 vCPUs (AMD EPYC).", "HSE06 relaxation, in the main cell, 5 runs: 16 to 21 s each on one H100.", "r²SCAN single point, in the main cell on 2×2×2 k-points: 239 s on 32 vCPUs (AMD EPYC).", "r²SCAN single point, in the main cell on 2×2×2 k-points, 9 runs: 11 to 20 s each on one H100.", "r²SCAN single point, in the main cell, 3 runs: 5 s each on one H100.", "r²SCAN relaxation, in the large cell, 3 runs: 14 to 23 s each on one H100."]}